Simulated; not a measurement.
{"formula": "Rb2Cu2PuS4", "space_group": "C2/m", "property": "magnetic ordering temperature, exchange couplings and magnons", "method": {"name": "r²SCAN fit to collinear orders' energies, with a classical Monte Carlo", "program": "The DFT code and UppASD 6.0.2", "known_error": "Our tests had too few crystals with such spins to give its error."}, "notes": ["These values belong to the calculated collinear order, which may well not be the real one, and another order would have others.", "The couplings are from the energies of collinear orders, with the relaxed crystal held. 14 runs were made, in cells of up to 36 atoms. The k-meshes have 24 to 54 points.", "The Curie–Weiss temperature is much rougher than an ordering temperature, and can have the wrong sign where couplings compete.", "With the same couplings, quantum spins S would have mean-field and Curie–Weiss temperatures (S + 1)/S times as large as these classical ones.", "The remaining notes are on the crystal's structure and ground state.", "A partly filled 5f shell has several states in r²SCAN, and a calculation can end in one that is up to 0.1 eV per atom above the lowest, with another gap and another ranking of the magnetic orders.", "r²SCAN puts the filled 5f levels of plutonium too high and the empty ones too low, so the real gap may be much wider than r²SCAN's.", "The ground state's band edges weren't searched for again with spin–orbit coupling, so its gap with that may be too wide. The ground state's two gaps alone don't show whether spin–orbit coupling has inverted the bands.", "With spin–orbit coupling a gap in r²SCAN is usually too narrow, unless the bands are inverted, so it needn't be nearer the real one than the gap without.", "r²SCAN can choose the wrong magnetic order, or give one to a crystal that really has none."], "caution": "Some of these results are doubtful; see the notes after them.", "values": {"neel_temperature_K": null}, "structure": {"cell": {"a": 14.458, "b": 3.993, "c": 7.775, "beta": 109.19}, "sites": [["Rb", "4i", 0.1368, 0, 0.5611], ["Cu", "4i", 0.3199, 0, 0.0171], ["Pu", "2a", 0, 0, 0], ["S", "4i", 0.1974, 0, 0.1598], ["S", "4i", 0.4774, 0, 0.2231]], "relaxed_in": "r²SCAN", "starting_structure": "a calculated one from the Alexandria database"}, "ground_state": {"method": "r²SCAN", "program": "dft", "energy_above_hull_meV_per_atom": 0, "magnetic_order": "antiferromagnetic", "kind_of_order_is_decided_in_this_method": false}, "notes_on_the_results": {"notes": ["The fit is too poor for any of the figures below to be given as a value. Such a misfit comes from couplings of more than two spins, from orbitals that are filled differently in different orders, or from longer couplings than could be fitted.", "They are fitted to E = −Σ J e·e over pairs of unit vectors, so a positive J favours parallel spins. There are 4 couplings, out to 8.0 Å, which take in those of longer bonds. Of the couplings, 3 are too small to tell from none, and taken as none. The fit misses the energies by 13 meV per spin, where those energies span 51 meV per spin. The spins are Pu 4.0 μB, by the orders' net moments. Spin–orbit coupling is left out, and the functional describes the f moments of Pu badly, so what follows may be far from the truth.", "The chief couplings in meV, each with the first atom's number of such neighbours and how their spins lie: Pu–Pu −6.78 (2 at 7.78 Å, half opposed).", "All of one atom's couplings add up to: Pu 0.00 meV. In such a sum each counts as positive where it favours this order. In the model, parallel spins lie 6.8 meV per spin above this order, with the structure held.", "Cooled in UppASD, the model ends in a spiral or canted state, 6.8 meV per spin below this order. In that state the Pu–Pu pairs at 7.78 Å that are parallel in this order have a mean cosine of −1.00. The gain is under twice what the fit misses its own energies by, so it doesn't show which state is really lower.", "In a classical Monte Carlo (UppASD) the cooled state orders at 1.8 K, against 52 K in mean field. That state isn't the collinear order that was calculated. Its couplings of over a twentieth of the strongest join the spins only into chains. The Monte Carlo's figure then rests on what little holds the order together, and on the shape of the sample that was simulated, so it isn't given as a value. Whether and where the real crystal orders would also depend on quantum fluctuations and on the anisotropy, which is left out. The Curie–Weiss temperature is −52 K for these classical spins.", "The remaining notes are on the crystal's structure and ground state.", "The ground state's moments on plutonium are the spins alone, without the orbital moments that spin–orbit coupling brings. The real moments on plutonium, and their order, may be quite different, or they may vanish.", "The magnetic order is undecided, since the lowest states are too close to rank with confidence.", "The gap depends on the order: in r²SCAN and on the same k-points, another state, with a net moment of 4.0 μB per formula unit, has a gap that is 0.11 eV narrower."]}, "run_times": {"this_property": ["r²SCAN single point, 14 runs (spin-polarised): from 27 s (18 atoms, 48 k-points) to 6.3 min (18 atoms, 54 k-points) on 16 vCPUs (Intel Xeon), summing to 26 min.", "UppASD, classical Heisenberg Monte Carlo temperature scan with the model's ground state (4 spins and 4 couplings per cell, supercells of some thousands of spins): 71 s on 16 vCPUs (AMD EPYC).", "Together these used 7.2 vCPU-hours."]}}